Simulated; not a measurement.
{"title": "Solution and diffusion of C in amorphous W₃₆Si₁₄N₅₀", "host": "amorphous W₃₆Si₁₄N₅₀", "guest": "C", "method": "Plane-wave PAW DFT in VASP 6.6.1, as means over periodic cells of 100 to 120 atoms that learned potentials quenched. The learned potential PET-MAD-S 1.6 mapped the guest's sites and hops. r²SCAN chose among them, and relaxed the lowest site and the highest saddle. PBEsol and RPBE are single points on those structures, scaled to their own volumes of the host, and may themselves prefer others. The searches, relaxations and vibrations used 400 eV, the k-point (¼, ¼, ¼), Gaussian smearing of 0.15 eV and, for most elements, cheaper PAW files. The final single points used 500 eV, a shifted 2×2×2 mesh and smearing of 0.1 eV, extrapolated to none, with the files C_GW_new, N_GW_new, Si, W_sv. Atoms were moved without spin. r²SCAN's final run was repeated from starting moments for the glass alone, and for another structure if that or a rough test of its own gained over 0.01 eV. The lower counts, and the other methods have no spin. r²SCAN favours moments, so a few μB in a cell needn't mean that the real glass is magnetic. The potential's own forces on the glass alone were subtracted from it, and we added weak springs against the glass's rearrangements, which it puts too low. Sites and tops were ranked by DFT's single points, less the potential's estimate of their further relaxation, and it also chose the steps of DFT's relaxations. The highest saddle was converged on DFT's forces, has a negative curvature along its mode, and was relaxed to both sides. The energies of the other sites and tops are r²SCAN's single points at structures that the potential relaxed, and so are too high, and can lie over the converged saddle. The chain's neighbours and jumps are all the potential's, and its sample of places is spread evenly over the potential's ranking.", "lab_check": "This sort of case hasn't been checked against measurements. For H in metallic glasses, the same calculation mostly gave barriers that were too high, by 30 to 80%, and too low a D.", "known_errors": "Six cells with H, O or F were repeated in r²SCAN in four ways: on a 3×3×3 mesh, at 600 eV with more exact PAW files, relaxed on the final settings, and in a second program (our DFT code). The activation energy of diffusion moved by at most 0.08 eV or 6%, and the solution energy by at most 0.03 eV or 14% for H, and 0.11 eV or 3% for O and F. The search can err by more. A harder map, from another seed, changed neither energy in three cells with H. In six with O or F it left the solution energy alone, and changed the activation energy by −7 to +3%, or once by −13% through a fall of the glass's own. In three with Cl it moved the solution energy by −0.9 to +0.2 eV (up to 70%), and the activation energy by −8 to +39%. Relaxing four more sites in DFT gave a lower total energy in 2 of 12 cells with O or F, by 8 and 24% of the activation energy, perhaps through falls of the glass's own. No other guest had these tests. They came before a further search, with the guest in each host atom's place, which a cell names if it had it. Between the cells of one glass, the activation energy of diffusion has a standard deviation of about 15%. The solution energy's is 0.06 eV for H in alloys and 0.2 eV in nitrides and carbides (of a typical 0.4 eV), 0.2 to 0.3 eV for N, O and F (about 10%), 0.3 to 0.4 eV for B, C and Cl (35 to 50%), and 0.2, 0.45 and 0.7 eV for He, S and Ar (about 20%). Br's is 0.7 eV, as large as its typical value. A smaller difference between two hosts may be chance.", "the_host": {"cells": "3 periodic cells with no surface, chosen from four or five for a low energy and no strong Bragg peak, though so small a cell can be partly ordered or demixed. Learned potentials quenched them from the melt (NEP89, under 1 GPa, at about 100 K/ps; PET-MAD-S 1.6 at about 200 K/ps), with springs to keep hot anions from pairing. The learned PET-MAD-S 1.6 annealed each briefly and kept whichever of 410 or more local disturbances, swaps of unlike atoms among them, lowered it, and r²SCAN relaxed it to about zero stress, in our DFT code, which also gave its density and modulus. Such a glass can still settle further, and a deposited film can be more porous, less pure or crystalline.", "atoms_in_a_cell": {"N": 56, "Si": 16, "W": 40}, "density_g_cm3": 10.64, "rough_bulk_modulus_GPa": 210.0, "N_within_2.2_Å_of_a_Si_by_cell": [3.2, 3.2, 3.1]}, "definitions": "The guest is one added, neutral atom in a cell of fixed size. No atom is taken out, so a slow reaction with the film could end lower. Its solution energy is that of the lowest site found, over the glass and one atom's share of diamond, in the same method. The activation energy of permeation is that of the highest saddle on the lowest chain of hops found that repeats without end, in whichever direction is easiest, from the same zero, and can be negative. That of diffusion is the difference of the two. Both are for a dilute guest that has found the lowest site, with no pores, surfaces or other guests, and none of the three includes vibrations. A chain restores the glass once in each period, so any easier way that leaves it changed, as by trading places with its atoms, is missed. Sites at which the potential shows that the glass has had a fall of its own aren't used. Where DFT still finds that the glass's moves at the site or the saddle lower it without the guest, that energy counts from the lower glass. The guest's own damage can hide such a fall, and none is taken out of the total energies of the chain and the other places. Vibrations are the guest's own, harmonic, with the host held, and at the saddle the two highest count. All three can be real there, since the unstable mode also moves the host. A zero-point term is to be added to its energy. D can be off by several orders of magnitude, and by most when cold. It's the chain's mean squared jump times the quantum harmonic rate from the lowest site over the highest saddle, with no tunnelling, no other sites filled and no other saddles. Its mean over the cells is geometric. A partial volume comes from the rise in pressure and the host's rough bulk modulus, and so does the estimated change at a relaxed volume, which isn't included in any value. Neighbours are at most 15% farther than the nearest atom, or 28% once each distance is divided by the sum of the two covalent radii. atoms_near gives the x, y and z from the guest, in Å, of the atoms within 3.4 Å. Charges are Bader's.", "means_over_the_cells": {"solution_energy_eV": {"PBEsol": 0.07, "RPBE": 0.02}, "activation_energy_of_permeation_eV": {"r²SCAN": 3.33, "PBEsol": 3.12, "RPBE": 3.13}, "activation_energy_of_diffusion_eV": {"r²SCAN": 3.59, "PBEsol": 3.17, "RPBE": 3.2}, "zero-point_terms_eV": {"r²SCAN": {"activation_energy_of_diffusion": -0.02}}, "log10_of_D_in_m²_per_s": {"25 °C": {"r²SCAN": -67.3, "PBEsol": -60.3, "RPBE": -60.7, "spread": 7.0}, "100 °C": {"r²SCAN": -55.1, "PBEsol": -49.5, "RPBE": -49.9, "spread": 5.6}, "400 °C": {"r²SCAN": -33.5, "PBEsol": -30.4, "RPBE": -30.6, "spread": 3.1}}}, "methods_agree_on_the_sign_of": {"solution_energy": false, "activation_energy_of_permeation": true}, "methods'_spread_as_a_%_of_the_activation_energy_of_diffusion": 12, "by_cell": {"cell 1": {"search": "On the potential, 220 starts, 100 shakes of the lower sites and 534 rough paths gave sites at 161 places over 1 Å apart, and 41 saddles. No saddles were found to join 21 of the paths that were refined, which count by their highest points. In its further search for the lowest site, 1516 starts had the guest in a host atom's place, and that atom in a hole beside it.", "solution_energy_eV": {"r²SCAN": -0.35, "PBEsol": -0.12, "RPBE": -0.18}, "activation_energy_of_permeation_eV": {"r²SCAN": 3.61, "PBEsol": 3.32, "RPBE": 3.41}, "activation_energy_of_diffusion_eV": {"r²SCAN": 3.96, "PBEsol": 3.44, "RPBE": 3.59}, "r²SCAN": {"lowest_site": {"neighbours_Å": "Si 1.88, W 2.07, W 2.16, W 2.16, W 2.26", "charge_e": -1.78, "cell's_moment_μB": {"with_the_guest": 0.0, "glass_alone": 0.0}, "wavenumbers_per_cm": "544, 580, 786", "partial_volume_Å³": 3.1, "estimated_change_at_a_relaxed_volume_eV": -0.02, "host's_largest_move_Å": "N 2.67", "without_the_guest": "the glass relaxes to another state, at +0.71 eV on the searches' settings", "atoms_near": "Si -1.76 0.19 0.64; W 2.03 0.18 -0.32; W -0.59 1.08 -1.78; W 0.35 1.96 0.86; W 0.39 -1.82 -1.28; N -2.42 0.39 -1.00; N -1.46 1.36 1.96; N 2.11 -1.88 -0.23; N -1.50 -2.33 -0.82; N -0.40 -0.79 -2.75; N -2.47 -1.11 1.49"}, "highest_saddle": {"neighbours_Å": "N 1.96, W 1.97, W 2.09, W 2.13", "charge_e": -1.06, "cell's_moment_μB": {"with_the_guest": 0.0, "glass_alone": 0.0}, "wavenumbers_per_cm": "236i, 500, 782", "partial_volume_Å³": 4.6, "estimated_change_at_a_relaxed_volume_eV": -0.04, "host's_largest_move_Å": "N 0.86", "without_the_guest": "the glass relaxes back", "atoms_near": "N 1.01 -1.67 0.08; W 0.14 0.28 -1.95; W 1.62 -0.21 1.31; W -1.39 -1.60 -0.16; Si -2.03 1.15 -0.07; N 1.42 1.92 0.80; N -1.07 2.52 0.68; N -0.84 -1.62 -2.17; N 0.24 0.60 2.76; Si 0.13 2.10 1.90; N -1.84 -1.34 1.97; W 0.52 2.81 -0.95; W 2.76 -1.19 -1.22; N 3.28 0.23 0.29"}, "total_energies_over_the_lowest_site's_on_the_searches'_settings_eV": {"an_even_sample_of_the_places": [["1 N, 2 W", 2.17], ["5 W", 2.32], ["5 W", 3.04], ["1 N, 3 W", 2.92], ["1 N, 3 W", 3.28], ["1 N, 3 W", 3.18], ["1 N, 5 W", 4.39], ["1 N, 1 Si, 1 W", 3.7], ["1 N, 3 W", 4.55], ["2 N, 1 Si", 4.59]], "one_period_of_the_chain": [{"from": "1 Si, 4 W", "site_eV": 2.88, "jump_Å": 1.4, "through": "1 N, 1 Si, 3 W", "converged_saddle_eV": 3.88}, {"from": "1 N, 3 W", "site_eV": 2.89, "jump_Å": 0.7, "through": "1 N, 3 W", "top_eV": 2.89}, {"from": "1 N, 4 W", "site_eV": 2.0, "jump_Å": 0.7, "through": "1 N, 4 W", "top_eV": 2.48}, {"from": "1 N, 6 W", "site_eV": 2.28, "jump_Å": 2.5, "through": "1 N, 3 W", "rough_path's_top_eV": 4.03}, {"from": "1 N, 1 Si, 5 W", "site_eV": 2.9, "jump_Å": 0.4, "through": "1 N, 1 Si, 5 W", "top_eV": 3.24}, {"from": "1 N, 1 Si, 5 W", "site_eV": 2.71, "jump_Å": 1.4, "through": "1 Si, 3 W", "top_eV": 3.32}, {"from": "1 Si, 4 W", "site_eV": 2.64, "jump_Å": 1.5, "through": "4 W", "top_eV": 3.32}, {"from": "4 W", "site_eV": 1.73, "jump_Å": 0.6, "saddle": "none on the potential"}, {"from": "4 W", "site_eV": 1.41, "jump_Å": 3.4, "through": "1 Si, 3 W", "rough_path's_top_eV": 3.93}, {"from": "1 N, 1 Si, 2 W", "site_eV": 2.28, "jump_Å": 1.4, "through": "1 N, 1 Si, 2 W", "top_eV": 2.43}, {"from": "1 Si, 3 W", "site_eV": 0.82, "jump_Å": 0.0, "through": "1 Si, 3 W", "top_eV": 1.19}, {"from": "1 Si, 3 W", "site_eV": 0.47, "jump_Å": 0.0, "through": "1 Si, 3 W", "top_eV": 1.54}, {"from": "1 Si, 3 W", "site_eV": 0.85, "jump_Å": 0.0, "saddle": "none on the potential"}, {"from": "1 Si, 3 W", "site_eV": 0.95, "jump_Å": 0.0, "through": "1 Si, 3 W", "top_eV": 1.44}, {"from": "1 Si, 3 W", "site_eV": 0.87, "jump_Å": 3.0, "through": "4 W", "rough_path's_top_eV": 2.86}, {"from": "1 N, 5 W", "site_eV": 2.25, "jump_Å": 0.8, "through": "1 N, 5 W", "top_eV": 2.31}, {"from": "5 W", "site_eV": 1.7, "jump_Å": 2.2, "through": "1 N, 4 W", "rough_path's_top_eV": 3.36}, {"from": "1 N, 3 W", "site_eV": 2.94, "jump_Å": 0.3, "through": "1 N, 4 W", "top_eV": 2.89}, {"from": "1 N, 4 W", "site_eV": 2.59, "jump_Å": 2.3, "through": "1 N, 3 W", "rough_path's_top_eV": 4.11}, {"from": "1 N, 1 Si, 3 W", "site_eV": 2.76, "jump_Å": 1.1, "through": "1 N, 1 Si, 2 W", "top_eV": 3.16}, {"from": "1 Si, 3 W", "site_eV": 2.65, "jump_Å": 0.5, "through": "1 Si, 3 W", "top_eV": 2.87}]}}}, "cell 2": {"search": "On the potential, 220 starts, 100 shakes of the lower sites and 773 rough paths gave sites at 155 places over 1 Å apart, and 45 saddles. No saddles were found to join 20 of the paths that were refined, which count by their highest points. Of its 296 minima, 23 weren't used, as the glass there had made a move that, on the potential, also lowers it without the guest. In its further search for the lowest site, 1526 starts had the guest in a host atom's place, and that atom in a hole beside it.", "solution_energy_eV": {"r²SCAN": 0.03, "PBEsol": 0.32, "RPBE": 0.19}, "no_activation_energy": "DFT converged no saddle at the highest top of the lowest chain. r²SCAN's single point at the potential's structure for that top lies 4.53 eV over the lowest site, in total energy on the searches' settings.", "r²SCAN": {"lowest_site": {"neighbours_Å": "Si 1.82, W 2.19, W 2.20, W 2.31, W 2.45, W 2.71", "charge_e": -1.99, "cell's_moment_μB": {"with_the_guest": 0.0, "glass_alone": 0.0}, "wavenumbers_per_cm": "398, 495, 783", "partial_volume_Å³": 4.6, "estimated_change_at_a_relaxed_volume_eV": 0.06, "host's_largest_move_Å": "N 1.47", "without_the_guest": "the glass relaxes to another state, at -0.55 eV on the searches' settings", "atoms_near": "Si -1.33 0.71 1.02; W -0.69 -2.08 0.12; W 2.11 -0.49 -0.40; W -0.78 -0.13 -2.17; W 0.37 2.37 -0.47; W 0.42 -0.75 2.57; N 1.31 -0.73 -2.31; N 2.27 -0.52 1.64; N -2.85 0.39 0.32; N -1.01 2.37 1.33; N 0.00 1.73 -2.39; N -1.50 -0.10 2.56; N 0.57 -2.65 1.69"}, "total_energies_over_the_lowest_site's_on_the_searches'_settings_eV": {"an_even_sample_of_the_places": [["1 Si, 4 W", 2.1], ["1 N, 2 W", 2.61], ["5 W", 3.41], ["4 W", 3.54], ["1 N, 1 Si, 2 W", 3.41], ["1 N, 3 W", 3.48], ["1 N, 3 W", 3.71], ["1 N, 1 Si, 1 W", 4.09], ["1 N, 4 W", 4.9], ["1 N, 3 W", 6.43]]}}}, "cell 3": {"search": "On the potential, 220 starts, 100 shakes of the lower sites and 791 rough paths gave sites at 155 places over 1 Å apart, and 47 saddles. No saddles were found to join 28 of the paths that were refined, which count by their highest points. Of its 265 minima, 6 weren't used, as the glass there had made a move that, on the potential, also lowers it without the guest. In its further search for the lowest site, 1493 starts had the guest in a host atom's place, and that atom in a hole beside it.", "solution_energy_eV": {"PBEsol": 0.01, "RPBE": 0.04}, "activation_energy_of_permeation_eV": {"r²SCAN": 3.04, "PBEsol": 2.92, "RPBE": 2.86}, "activation_energy_of_diffusion_eV": {"r²SCAN": 3.21, "PBEsol": 2.91, "RPBE": 2.81}, "r²SCAN": {"lowest_site": {"neighbours_Å": "Si 1.83, W 2.09, W 2.15, W 2.31", "charge_e": -1.76, "cell's_moment_μB": {"with_the_guest": 0.0, "glass_alone": 0.0}, "wavenumbers_per_cm": "360, 507, 778", "partial_volume_Å³": -5.0, "estimated_change_at_a_relaxed_volume_eV": 0.05, "host's_largest_move_Å": "N 2.26", "without_the_guest": "the glass relaxes to another state, at -0.01 eV on the searches' settings, and with only some of those moves to one at -0.32", "atoms_near": "Si 0.70 1.69 -0.01; W -1.75 -1.15 0.13; W 1.35 -1.14 -1.23; W 0.46 -1.72 1.48; N 2.18 -1.46 0.76; N 0.65 2.55 -1.53; N 0.45 -0.85 -2.90; N 2.42 1.85 0.38; N -0.06 2.90 1.03; N -3.02 0.34 0.86; N -1.58 -1.68 2.23; N -2.03 -1.94 -1.66; N 2.90 0.22 -1.57; W -0.33 1.92 2.75"}, "highest_saddle": {"neighbours_Å": "N 1.29, W 2.18, W 2.28", "charge_e": 0.27, "cell's_moment_μB": {"with_the_guest": 0.0, "glass_alone": 0.0}, "wavenumbers_per_cm": "337, 602, 994", "partial_volume_Å³": 7.9, "estimated_change_at_a_relaxed_volume_eV": -0.09, "host's_largest_move_Å": "N 0.76", "without_the_guest": "the glass relaxes to another state, at +0.05 eV on the searches' settings, and with only some of those moves to one at -0.04", "atoms_near": "N 0.50 0.91 -0.77; N -1.77 0.19 0.89; W 1.98 0.64 0.65; W -0.83 -1.22 -1.73; N 1.94 -1.40 0.68; N -1.74 0.71 -2.02; Si -0.94 -2.81 0.30; W -1.30 -0.44 2.70; N 0.97 -1.95 -2.15; N 1.27 1.85 2.09; W 0.00 1.45 -2.74; W -3.08 0.68 -0.55; W 1.34 -2.88 -0.54; N 0.35 -1.54 3.01"}, "total_energies_over_the_lowest_site's_on_the_searches'_settings_eV": {"an_even_sample_of_the_places": [["1 Si, 4 W", 1.45], ["1 N, 5 W", 2.3], ["1 N, 1 Si, 2 W", 3.04], ["1 N, 4 W", 3.42], ["2 N, 3 W", 3.76], ["2 N, 2 W", 3.73], ["1 N, 2 W", 3.59], ["2 N, 1 Si", 4.39], ["2 N, 3 W", 4.96], ["2 N, 2 W", 6.32]], "one_period_of_the_chain": [{"from": "1 N, 4 W", "site_eV": 2.02, "jump_Å": 2.1, "through": "1 N, 2 W", "converged_saddle_eV": 3.46}, {"from": "1 N, 2 W", "site_eV": 3.35, "jump_Å": 0.0, "through": "1 N, 2 W", "top_eV": 3.37}, {"from": "1 N, 2 W", "site_eV": 3.51, "jump_Å": 1.3, "through": "1 N, 3 W", "rough_path's_top_eV": 3.7}, {"from": "1 N, 1 Si, 3 W", "site_eV": 3.27, "jump_Å": 1.3, "through": "1 N, 3 W", "rough_path's_top_eV": 3.25}, {"from": "2 N, 2 W", "site_eV": 2.07, "jump_Å": 1.2, "through": "1 N, 2 W", "rough_path's_top_eV": 3.78}, {"from": "1 N, 3 W", "site_eV": 2.4, "jump_Å": 1.5, "through": "1 N, 1 Si, 2 W", "top_eV": 3.53}, {"from": "1 N, 1 Si, 2 W", "site_eV": 3.57, "jump_Å": 0.4, "through": "1 N, 1 Si, 3 W", "top_eV": 3.51}, {"from": "1 N, 1 Si, 4 W", "site_eV": 3.19, "jump_Å": 0.7, "through": "1 N, 1 Si, 4 W", "top_eV": 3.18}, {"from": "1 Si, 4 W", "site_eV": 1.92, "jump_Å": 0.9, "saddle": "none on the potential"}, {"from": "1 N, 1 Si, 2 W", "site_eV": 3.79, "jump_Å": 0.9, "through": "1 N, 1 Si, 2 W", "top_eV": 3.92}, {"from": "1 N, 2 W", "site_eV": 3.55, "jump_Å": 2.0, "through": "1 N, 3 W", "top_eV": 3.65}, {"from": "1 N, 2 W", "site_eV": 1.79, "jump_Å": 0.6, "through": "1 N, 2 W", "top_eV": 3.48}, {"from": "1 N, 3 W", "site_eV": 2.85, "jump_Å": 1.2, "through": "1 N, 3 W", "top_eV": 3.62}, {"from": "3 W", "site_eV": 2.27, "jump_Å": 0.2, "through": "3 W", "top_eV": 2.19}, {"from": "3 W", "site_eV": 1.87, "jump_Å": 2.2, "through": "1 N, 4 W", "rough_path's_top_eV": 3.46}, {"from": "1 N, 4 W", "site_eV": 3.21, "jump_Å": 2.8, "through": "1 N, 1 Si, 3 W", "rough_path's_top_eV": 3.87}, {"from": "1 N, 1 Si, 3 W", "site_eV": 2.67, "jump_Å": 0.6, "through": "1 N, 4 W", "top_eV": 3.32}, {"from": "1 N, 4 W", "site_eV": 3.04, "jump_Å": 0.4, "through": "1 N, 4 W", "top_eV": 2.95}, {"from": "1 N, 4 W", "site_eV": 2.22, "jump_Å": 0.1, "through": "1 N, 4 W", "top_eV": 2.14}]}}}}, "doubts": ["Some of these results are doubtful; see the notes after them."], "notes_on_the_results": {"doubts": ["In cell 1, the guest at another site set off a fall of the glass's own, of 0.70 eV in r²SCAN on the searches' settings, so this cell isn't fully settled. Counted from that lower glass, the site was less deep. That glass's own saddles weren't calculated, so the activation energies are unsure by about as much as the fall.", "In cell 1, at the lowest site one of the host's N atoms has moved 2.7 Å, to another place. The search can miss lower sites of that sort, and the way to this one wasn't calculated.", "In cell 2, some or all of the glass's moves at the lowest site lead, without the guest, to a state 0.75 eV lower in r²SCAN. That energy counts from the lower glass, and the values that rest on it are unsure by as much.", "In cell 2, the guest at another site set off a fall of the glass's own, of 0.87 eV in r²SCAN on the searches' settings, so this cell isn't fully settled. Counted from that lower glass, the site was less deep.", "In cell 3, some or all of the glass's moves at the lowest site lead, without the guest, to a state 0.32 eV lower in r²SCAN. That energy counts from the lower glass, and the values that rest on it are unsure by as much.", "In cell 3, some or all of the glass's moves at the highest saddle lead, without the guest, to a state 0.08 eV lower in r²SCAN. That energy counts from the lower glass, and the values that rest on it are unsure by as much.", "In cell 3, at the lowest site one of the host's N atoms has moved 2.3 Å, to another place. The search can miss lower sites of that sort, and the way to this one wasn't calculated.", "The mean activation energies are over only 2 of the 3 cells."]}, "run_times": ["r²SCAN relaxation of the glass alone, in VASP, 3 runs (112 atoms): 455 to 638 s each on 16 vCPUs (AMD EPYC).", "a map of the guest's sites and hops on the learned potential PET-MAD-S 1.6, 3 runs (113 atoms): 4,771 to 7,461 s each on 32 vCPUs (AMD EPYC, Intel Xeon).", "r²SCAN single points, relaxations and vibrations at the guest's sites, in VASP, 14 runs (113 atoms): 448 to 2,772 s each on 32 vCPUs (AMD EPYC, Intel Xeon).", "final r²SCAN single point without spin, in VASP, 15 runs (112 to 113 atoms): 667 to 1,760 s each on 32 vCPUs (AMD EPYC, Intel Xeon).", "final r²SCAN single point with spin, in VASP, 7 runs (112 to 113 atoms): 1,267 to 3,016 s each on 32 vCPUs (AMD EPYC, Intel Xeon).", "r²SCAN single points with and without spin, in VASP, 12 runs (112 to 113 atoms): 361 to 959 s each on 16 vCPUs (AMD EPYC, Intel Xeon).", "final PBEsol single point without spin, in VASP, 15 runs (112 to 113 atoms): 286 to 507 s each on 32 vCPUs (AMD EPYC, Intel Xeon).", "final RPBE single point without spin, in VASP, 15 runs (112 to 113 atoms): 266 to 530 s each on 32 vCPUs (AMD EPYC, Intel Xeon).", "r²SCAN relaxation of the glass with its guest taken out, in VASP, 36 runs (112 atoms): 457 to 1,678 s each on 16 vCPUs (AMD EPYC, Intel Xeon).", "r²SCAN single points, saddles and vibrations along the guest's chains of hops, in VASP, 3 runs (113 atoms): 4,393 to 21,023 s each on 32 vCPUs (Intel Xeon).", "the guest in the host's atoms' places, on the learned potential PET-MAD-S 1.6, 3 runs (113 atoms): 1,837 to 4,117 s each on 32 vCPUs (AMD EPYC, Intel Xeon).", "r²SCAN single points of the guest's gas or crystal, in VASP (2 atoms): 66 s on 16 vCPUs (AMD EPYC).", "PBEsol single points of the guest's gas or crystal, in VASP (2 atoms): 42 s on 16 vCPUs (AMD EPYC).", "RPBE single points of the guest's gas or crystal, in VASP (2 atoms): 51 s on 16 vCPUs (AMD EPYC)."]}